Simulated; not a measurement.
{"material": "amorphous SiO₂/largely crystalline HfO₂ with an oxide layer of 75% La and 25% Sm", "family": "dipole layers between amorphous silica and largely crystalline hafnia", "design": {"dopant": "La", "codopant": "Sm", "share": 25}, "added_cations_1e14_per_cm2": {"La": 5.44, "Sm": 1.81}, "method": "Learned potentials made this structure. NEP89 quenched the two films, and PET-MAD relaxed them, and then, with every mass set to 25 u, melted the middle of the stack at 5000 K, held it at 3200 K for 4.5 ps, cooled it to 1400 K in 9 ps and then to 100 K, and relaxed it. r²SCAN in our DFT code at 500 eV (PAW, Γ point, dipole correction) then relaxed it for up to 12 steps, towards 0.12 eV/Å. Atoms tagged 0 stayed where the potentials put them, and those tagged 2 moved as one body. The undoped stacks' and crystalline oxides' values were calculated beforehand in our DFT code, with the same PAW files. A threshold shift is the vacuum step of a blank, which is the same stack with a layer of HfO₂, less this stack's. The learned potential is poor for open 4f shells, so it melted Y in place of Sm, and only the DFT relaxation tells the two apart. There Sm is trivalent, with its 4f electrons held in the core, so their levels are left out of the gap.", "check_against_measurements": "This method missed its check: for six elements, differences between mean shifts were 0.32 V off, where 0.25 was allowed and predicting no change gives 0.44. That supports a large change's direction, and not its size. The other quantities are unchecked. No measured shift was compared for Sm.", "limits": "There is no silicon channel, gate metal or fixed charge, and the layer was put at the interface by hand. The potentials have no explicit long-range electrostatics. PET-MAD's energies favour large dipoles more than r²SCAN's do, so it probably exaggerates differences between layers. The slab's free faces can set its gap. The melt's height is fixed by an assumed volume for each oxide, which the added thickness mostly repeats.", "note": "This is one small glass. Its step scatters from glass to glass by 0.6 to 1.2 V, depending on the layer, so only the mean of many is a prediction. A state's shares are as our DFT code divides it among the atoms, and another division would give other shares.", "caution": "Some of these results are doubtful; see the notes after them.", "zero_of_the_shifts": "The blank only adds HfO₂ to HfO₂, which should shift nothing, yet its vacuum step lies 0.26 ± 0.05 V from that of the stack with no layer, for an unknown cause. So the zero of these shifts is unsure by about that much, and those from the blank were mostly more negative than the measured ones.", "threshold_shift_of_all_cells_V": {"mean": -0.629, "standard_error": 0.072, "cells": 127, "mean_from_the_stack_with_no_layer": -0.373}, "r2SCAN": {"vacuum_step_hafnia_less_silica_eV": -2.142, "slab_gap_eV": 3.588, "highest_filled_state_shares": {"O": 0.95, "Si": 0.03, "Hf": 0.0, "Sm": 0.0, "La": 0.03}, "lowest_empty_state_shares": {"O": 0.43, "Si": 0.0, "Hf": 0.55, "Sm": 0.0, "La": 0.02}, "threshold_shift_V": 0.728, "largest_force_left_eV_per_angstrom": 0.116, "dopants": {"La": {"effective_coordination_number": 4.87, "oxygen_bond_angstrom": 2.374, "share_of_its_oxygens_on_Si": 0.73, "share_of_its_oxygens_on_Hf": 0.27}, "Sm": {"effective_coordination_number": 4.86, "oxygen_bond_angstrom": 2.297, "share_of_its_oxygens_on_Si": 0.8, "share_of_its_oxygens_on_Hf": 0.1}}, "Si_O_Si_bridges": 39, "oxygens_on_one_Si": 18, "O_O_bonds": 0}, "structure_from_the_learned_potentials": {"cell_angstrom": [10.5, 10.5, 29.0], "elements": "O O O O O Si Si O Si Si Si O Si Si O O O Si O Si Si O O Si Si Si O O O O O Si O O O O O O O O Si O O O Si O O O O O O O O Si O O O Si Si O Si Si Si O Si O Si O O O O O Hf O O O Hf O Hf O O O O O O O Hf O O O Hf Hf O O O O Hf O O O O O O Hf Hf O Hf O Hf O O Hf O O Hf Hf O O Hf O Hf O Hf O Hf O Hf O O Hf O Hf O O Hf O O O O O O O Hf Hf O O Sm O O La La O O Sm La La O O O La O O La O", "tags": "10101100000011110010110100110001001100111010000101011100101101001011011021122222121211221221222121211111111222211122211221121112221212122121121111111111111111111111", "positions_angstrom": [[5.618, 2.56, 16.361], [6.463, 9.793, 5.021], [4.466, 4.52, 13.036], [7.145, 3.904, 5.401], [5.495, 2.154, 13.618], [9.258, 0.982, 8.765], [5.062, 9.721, 5.859], [4.737, 3.018, 5.945], [2.286, 0.317, 5.938], [1.471, 7.931, 7.207], [6.609, 5.971, 8.294], [3.157, 4.156, 7.675], [10.141, 4.605, 14.189], [8.001, 5.286, 10.865], [1.18, 7.977, 8.79], [8.6, 4.055, 13.953], [5.326, 6.929, 7.919], [5.747, 4.28, 6.136], [10.011, 5.26, 15.732], [3.699, 2.698, 7.134], [10.015, 10.238, 11.412], [4.65, 2.508, 11.133], [3.79, 0.089, 5.302], [1.884, 2.566, 14.412], [8.681, 3.822, 5.969], [6.807, 9.943, 8.288], [9.847, 10.406, 9.808], [1.124, 10.164, 11.725], [4.597, 8.189, 5.749], [6.177, 4.528, 7.687], [0.676, 4.201, 8.313], [3.782, 1.901, 9.868], [8.748, 3.639, 7.589], [8.982, 10.395, 5.081], [2.853, 2.372, 13.091], [6.802, 6.01, 9.911], [1.889, 9.407, 6.65], [8.011, 6.479, 7.573], [9.616, 2.379, 9.551], [7.637, 0.818, 8.667], [2.175, 4.217, 8.98], [4.516, 2.015, 8.353], [0.422, 3.169, 13.992], [9.978, 0.842, 7.298], [9.97, 1.032, 5.682], [5.452, 10.163, 7.398], [8.366, 7.775, 5.258], [2.418, 2.784, 9.745], [2.732, 6.909, 6.955], [9.502, 8.685, 11.622], [0.962, 0.732, 5.074], [9.089, 8.109, 14.09], [3.366, 0.379, 10.293], [8.416, 7.922, 12.638], [9.45, 2.54, 5.322], [2.49, 1.681, 6.812], [2.946, 8.358, 11.021], [7.912, 9.303, 5.6], [2.73, 9.916, 11.478], [6.431, 9.14, 9.608], [9.066, 6.73, 6.313], [4.32, 2.961, 12.691], [4.341, 6.862, 6.61], [4.889, 5.607, 5.705], [5.864, 1.478, 15.169], [9.337, 5.275, 5.631], [9.717, 3.828, 8.85], [3.558, 10.018, 12.848], [0.046, 7.358, 6.643], [2.372, 5.432, 9.979], [9.31, 5.039, 9.882], [7.828, 9.237, 7.233], [9.582, 9.381, 22.439], [9.31, 7.535, 18.276], [1.178, 4.154, 18.31], [0.195, 0.632, 22.16], [6.914, 7.631, 23.53], [5.762, 2.381, 23.97], [4.323, 2.379, 22.45], [2.954, 9.373, 23.912], [9.337, 9.369, 20.291], [0.51, 5.882, 23.975], [3.956, 4.117, 18.289], [5.763, 5.885, 23.97], [3.865, 0.627, 18.285], [1.5, 2.419, 20.111], [6.914, 4.132, 23.535], [2.953, 5.876, 23.923], [4.079, 9.42, 20.304], [0.196, 4.13, 22.163], [9.579, 2.382, 22.442], [2.718, 7.556, 19.786], [2.917, 0.63, 21.965], [5.442, 4.129, 22.154], [2.954, 2.372, 23.928], [2.475, 7.475, 14.929], [9.581, 5.882, 22.438], [1.1, 0.72, 18.29], [0.51, 2.379, 23.979], [9.264, 2.342, 20.113], [6.767, 2.326, 20.021], [5.608, 5.787, 16.452], [4.051, 5.885, 20.236], [5.283, 2.348, 18.515], [0.11, 5.854, 18.724], [6.884, 8.373, 12.495], [0.124, 9.32, 18.386], [5.444, 7.628, 22.144], [4.325, 5.878, 22.449], [2.92, 7.617, 21.964], [8.201, 2.385, 23.907], [8.122, 7.632, 19.89], [9.098, 0.238, 18.131], [6.827, 6.087, 19.633], [1.662, 7.627, 23.549], [1.661, 4.126, 23.555], [8.17, 4.131, 21.951], [0.336, 9.237, 16.349], [5.231, 5.721, 18.379], [8.17, 0.636, 21.95], [6.911, 0.632, 23.533], [9.327, 5.882, 20.358], [2.526, 0.692, 19.838], [8.201, 9.382, 23.9], [2.644, 4.102, 19.853], [4.044, 2.373, 20.247], [7.921, 0.553, 19.712], [2.918, 4.119, 21.971], [0.511, 9.379, 23.977], [4.327, 9.378, 22.441], [9.644, 2.434, 16.661], [1.663, 0.627, 23.551], [1.596, 9.311, 19.881], [0.198, 7.632, 22.155], [7.839, 4.112, 19.868], [5.762, 9.381, 23.963], [8.202, 5.885, 23.902], [4.306, 7.704, 18.268], [8.172, 7.629, 21.948], [6.79, 9.146, 19.707], [1.522, 5.874, 20.186], [5.44, 0.631, 22.148], [0.022, 2.46, 18.471], [5.121, 9.555, 18.636], [0.364, 5.792, 13.371], [2.601, 3.596, 15.405], [0.292, 7.274, 15.178], [1.374, 7.397, 18.175], [7.496, 1.494, 14.91], [7.857, 3.988, 16.275], [3.037, 9.76, 15.018], [9.229, 0.757, 12.386], [9.11, 4.351, 18.347], [7.77, 2.373, 12.775], [9.695, 0.554, 15.439], [0.975, 7.025, 10.717], [7.45, 3.905, 11.369], [6.506, 4.033, 18.306], [8.478, 6.403, 11.927], [5.303, 7.922, 11.0], [1.528, 1.073, 14.967], [6.408, 0.622, 18.266], [3.766, 5.452, 15.047], [5.136, 0.085, 15.469]]}, "structure_after_r2SCAN": {"cell_angstrom": [10.5, 10.5, 29.0], "elements": "O O O O O Si Si O Si Si Si O Si Si O O O Si O Si Si O O Si Si Si O O O O O Si O O O O O O O O Si O O O Si O O O O O O O O Si O O O Si Si O Si Si Si O Si O Si O O O O O Hf O O O Hf O Hf O O O O O O O Hf O O O Hf Hf O O O O Hf O O O O O O Hf Hf O Hf O Hf O O Hf O O Hf Hf O O Hf O Hf O Hf O Hf O Hf O O Hf O Hf O O Hf O O O O O O O Hf Hf O O Sm O O La La O O Sm La La O O O La O O La O", "tags": "10101100000011110010110100110001001100111010000101011100101101001011011021122222121211221221222121211111111222211122211221121112221212122121121111111111111111111111", "positions_angstrom": [[5.887, 2.182, 15.892], [6.463, 9.793, 5.021], [4.807, 4.161, 12.939], [7.145, 3.904, 5.401], [5.745, 1.688, 13.24], [9.292, 0.964, 8.756], [5.062, 9.721, 5.859], [4.737, 3.018, 5.945], [2.286, 0.317, 5.938], [1.471, 7.931, 7.207], [6.609, 5.971, 8.294], [3.157, 4.156, 7.675], [10.408, 4.306, 13.669], [7.964, 5.243, 10.848], [1.175, 7.989, 8.781], [8.899, 3.707, 13.426], [5.326, 6.929, 7.919], [5.747, 4.28, 6.136], [10.316, 4.852, 15.248], [3.699, 2.698, 7.134], [10.236, 9.927, 11.226], [4.85, 2.322, 10.902], [3.79, 0.089, 5.302], [2.117, 2.289, 14.032], [8.681, 3.822, 5.969], [6.807, 9.943, 8.288], [9.99, 10.371, 9.707], [1.32, 9.658, 11.544], [4.597, 8.189, 5.749], [6.177, 4.528, 7.687], [0.676, 4.201, 8.313], [3.779, 1.802, 9.788], [8.748, 3.639, 7.589], [8.982, 10.395, 5.081], [3.143, 2.043, 12.784], [6.828, 6.031, 9.896], [1.889, 9.407, 6.65], [8.011, 6.479, 7.573], [9.585, 2.372, 9.584], [7.67, 0.798, 8.724], [2.185, 4.127, 8.976], [4.516, 2.015, 8.353], [0.779, 2.964, 13.401], [9.978, 0.842, 7.298], [9.97, 1.032, 5.682], [5.452, 10.163, 7.398], [8.366, 7.775, 5.258], [2.407, 2.679, 9.719], [2.732, 6.909, 6.955], [9.572, 8.426, 11.348], [0.962, 0.732, 5.074], [9.432, 8.067, 13.906], [3.345, 0.277, 10.117], [8.558, 7.874, 12.559], [9.45, 2.54, 5.322], [2.49, 1.681, 6.812], [3.255, 8.156, 10.677], [7.912, 9.303, 5.6], [2.939, 9.652, 11.213], [6.481, 9.156, 9.625], [9.066, 6.73, 6.313], [4.602, 2.648, 12.475], [4.341, 6.862, 6.61], [4.889, 5.607, 5.705], [6.182, 1.058, 14.756], [9.337, 5.275, 5.631], [9.711, 3.832, 8.858], [3.853, 9.709, 12.54], [0.046, 7.358, 6.643], [2.478, 5.276, 10.009], [9.318, 5.032, 9.916], [7.828, 9.237, 7.233], [10.024, 8.965, 21.852], [9.758, 7.135, 17.658], [1.603, 3.738, 17.741], [0.636, 0.215, 21.572], [7.355, 7.215, 22.943], [6.204, 1.965, 23.382], [4.764, 1.963, 21.862], [3.396, 8.957, 23.324], [9.776, 8.947, 19.719], [0.952, 5.466, 23.388], [4.379, 3.77, 17.723], [6.204, 5.468, 23.382], [4.27, 0.215, 17.704], [1.934, 2.021, 19.552], [7.356, 3.716, 22.948], [3.394, 5.46, 23.336], [4.55, 9.013, 19.697], [0.637, 3.713, 21.575], [10.021, 1.965, 21.855], [3.166, 7.144, 19.182], [3.359, 0.214, 21.377], [5.884, 3.713, 21.566], [3.395, 1.956, 23.341], [2.876, 7.172, 14.467], [10.022, 5.465, 21.851], [1.532, 0.321, 17.77], [0.952, 1.962, 23.392], [9.7, 1.912, 19.539], [7.204, 1.895, 19.49], [6.15, 5.417, 15.986], [4.498, 5.492, 19.688], [5.693, 1.942, 17.983], [0.541, 5.426, 18.133], [7.146, 8.608, 12.59], [0.564, 8.948, 17.854], [5.886, 7.211, 21.557], [4.767, 5.461, 21.862], [3.362, 7.201, 21.376], [8.643, 1.969, 23.32], [8.58, 7.22, 19.296], [9.524, -0.173, 17.573], [7.3, 5.663, 19.12], [2.104, 7.21, 22.961], [2.102, 3.71, 22.968], [8.612, 3.715, 21.363], [0.883, 8.962, 15.863], [5.712, 5.323, 17.891], [8.612, 0.219, 21.363], [7.353, 0.216, 22.945], [9.796, 5.486, 19.773], [2.96, 0.291, 19.27], [8.643, 8.966, 23.313], [3.056, 3.696, 19.272], [4.463, 1.966, 19.677], [8.341, 0.136, 19.142], [3.359, 3.703, 21.384], [0.953, 8.963, 23.389], [4.769, 8.962, 21.854], [10.013, 2.022, 16.109], [2.104, 0.211, 22.963], [2.048, 8.882, 19.309], [0.64, 7.216, 21.567], [8.288, 3.67, 19.308], [6.204, 8.965, 23.375], [8.644, 5.469, 23.315], [4.72, 7.28, 17.679], [8.614, 7.213, 21.36], [7.238, 8.696, 19.033], [1.967, 5.476, 19.586], [5.882, 0.215, 21.56], [0.432, 2.053, 17.867], [5.555, 9.151, 17.991], [0.482, 5.595, 12.877], [2.791, 3.291, 15.076], [0.662, 6.933, 14.858], [1.817, 6.96, 17.546], [7.795, 1.198, 14.48], [8.194, 3.575, 15.724], [3.287, 9.49, 14.748], [9.597, 0.419, 12.309], [9.539, 3.926, 17.795], [7.96, 2.021, 12.213], [9.933, 0.09, 14.873], [1.168, 6.904, 10.674], [7.366, 3.84, 11.188], [6.916, 3.608, 17.811], [8.246, 6.318, 12.03], [5.53, 7.92, 11.144], [1.739, 0.791, 14.541], [6.83, 0.238, 17.716], [4.089, 5.107, 14.852], [5.517, -0.354, 15.135]]}, "notes_on_the_results": {"known_limit": "Where our DFT code holds a lanthanide's 4f shell in the core, it uses pslibrary's PAW files with an added f projector. That projector was set by agreement with VASP, so a repeat in VASP isn't wholly independent. "}, "run_times": ["melt and quench of 2 cells with the learned potential PET-MAD, 64 runs (164 atoms): 2,258 to 6,462 s each on 4 vCPUs (AMD EPYC, Intel Xeon).", "r²SCAN relaxation in our DFT code, 128 runs (164 atoms): 135 to 974 s each on 16 vCPUs (AMD EPYC, Intel Xeon).", "HSE06 single point in our DFT code, 4 runs (164 atoms): 419 to 680 s each on 16 vCPUs (AMD EPYC, Intel Xeon)."]}